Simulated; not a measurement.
{"formula": "Cu2BeSiS4", "space_group": "I-42m", "property": "point defect", "of": {"defect": "Be vacancy"}, "method": {"name": "HSE06 supercell at one k-point, with the atoms held where r²SCAN left them after a search in PBEsol, and corrected for its size", "program": "VASP 6.6.1, with our DFT code for the band gap and the permittivities, and pydefect 0.10.1 for the correction"}, "notes": ["Charges from +2 to −2 were calculated, in a supercell of 48 atoms whose images lie 9.5 Å apart. There, at one mean-value k-point, away from Γ, VASP relaxed 21 defect structures with PBEsol, and then, with r²SCAN, the best at each charge that the defect held. A relaxation stops, often at its first step in the second functional, once it is predicted to gain under 4 meV more in the first or 8 meV in the second, and that gain is counted. One that runs out of steps may have up to 50 meV left. The size correction (after Kumagai and Oba) uses a static permittivity of 8.3 to 8.8 by axis.", "At a charge of 0 or above, the vacancy's holes can bond the anions around it in many ways. So further starting structures brought those anions together, or moved one towards the empty site. The most promising new structures, if any, were also relaxed in r²SCAN, and count where it finds them clearly lower. A still lower one isn't ruled out.", "Each charge's spin was chosen at a k-point that splits degenerate levels, and in PBEsol unless another came close there, so a higher one may be the true one.", "The remaining notes are on the crystal's structure and ground state.", "r²SCAN puts Cu's and Ag's filled d levels too high, so such a compound's gap is typically 0.6 to 1.1 eV too narrow, and can close."], "caution": "Some of these results are doubtful; see the notes after them.", "values": {"host_band_gap_eV": 2.71, "stable_charges": [0, -1, -2], "further_charges_may_be_stable": true, "transition_levels": [{"charges": "0/-1", "above_valence_band_eV": null, "below_conduction_band_eV": null}, {"charges": "-1/-2", "above_valence_band_eV": null, "below_conduction_band_eV": null}]}, "structure": {"cell": {"a": 5.005, "c": 10.596}, "sites": [["Cu", "4d", 0, 0.5, 0.25], ["Be", "2a", 0, 0, 0], ["Si", "2b", 0, 0, 0.5], ["S", "8i", 0.2493, 0.2493, 0.1158]], "relaxed_in": "r²SCAN", "starting_structure": "a calculated one, made by putting other elements into a structure from the Materials Project or the Crystallography Open Database and relaxing it with the learned potential PET-OMat"}, "ground_state": {"method": "r²SCAN", "program": "our DFT code", "energy_above_hull_meV_per_atom": 35, "magnetic_order": "none"}, "notes_on_the_results": {"notes": ["VASP then ran HSE06 on four of the defect's structures and on the perfect cell, with the atoms held. Those are the states that were stable in r²SCAN or might become so, and the hybrid hasn't tested any other charge. The valence-band top is the perfect cell's highest level, moved by r²SCAN's step from its k-point to the true top, and the gap of 2.7 eV is HSE06's by our DFT code.", "A carrier is widely spread in the hybrid. In so small a cell its exchange with itself and the size correction then make its level too deep, so that isn't settled. In our tests such acceptors came out 0.15 to 0.35 eV deeper than measured.", "A hybrid can put a charge's structures and spins in another order than r²SCAN does, and tends to favour bonds between anions. So any other one that r²SCAN had relaxed was to be repeated too, if by r²SCAN's differences of energy it would come within 0.2 eV of being stable in HSE06, within 0.5 eV at a charge that HSE06 hadn't yet run, or within 0.8 eV where it has more such bonds than r²SCAN's choice. That added one run, at a charge of 0, but that changes none of the stable states.", "As the Fermi level rises through the gap, the defect's charge goes from 0 to −1, then −2. (0/−1) isn't settled, and came out 0.30 eV above the valence-band top and 2.42 eV below the conduction-band bottom. No positive state was found to be stable in the gap.", "At a charge of −2, its 4 nearest S (at first 2.15 Å away) move about 0.05 Å outwards. At a charge of −1, with one unpaired electron and 71% of the atoms' spin on four Cu and three S, its 4 nearest S (at first 2.15 Å away) move about 0.05 Å outwards. At a charge of 0, with two unpaired electrons, its 4 nearest S (at first 2.15 Å away) move about 0.05 Å outwards.", "At a charge of 0 a carrier has a wide orbital, which in so small a cell gains up to 0.16 eV too much by exchange with itself, so it may be bound that much less.", "The study in r²SCAN has these doubts, which the hybrid hasn't tested. With the Fermi level at the conduction-band bottom, Cu on Be's site and a distant vacancy of Cu together may cost less, so there this vacancy may turn into such a pair.", "HSE06 often makes so wide a gap too narrow, by a few tenths of an eV or, in the widest, by over 2 eV, so levels may lie further from one edge or both than is given, and one just inside the true gap may be missed.", "Separate calculations, on this crystal or similar ones, suggest that, at a charge of 0, −1 or −2, the vacancy may have a lower structure than this search found, in which an atom of another element has left its own site for the empty one. So the values that this is estimated to change most aren't given, and others may be off by some tenths of an eV. The other values and notes are for the structures that were found, which may persist behind a barrier that wasn't calculated.", "The remaining notes are on the crystal's structure and ground state.", "The crystal lies 35 meV per atom above another structure of this formula, one from our own calculations in space group I-4."], "on_the_method": {"known_error": "This sort of defect wasn't checked systematically, but donors' levels deeper than 0.1 eV were 0.3 eV from measured ones on average, and anion vacancies' 0.5 eV."}}, "run_times": {"this_property": ["Our DFT code, r²SCAN single point (8 atoms, 75 k-points): 7 s on 4 vCPUs (AMD EPYC).", "Our DFT code, HSE06 single point with band energies (8 atoms, 75 k-points, bands at 4 k-points): 46 s on 16 vCPUs (AMD EPYC).", "Our DFT code, r²SCAN single point with band energies (8 atoms, 147 k-points, bands at 4 k-points): 11 s on 4 vCPUs (AMD EPYC).", "Our DFT code, r²SCAN DFPT Γ-point phonons, permittivity and Born charges with their ground state (8 atoms, 128 k-points, further k-points of its own for the field's response): 20 s on 16 vCPUs (AMD EPYC).", "pydefect, finite-size charge corrections, 23 runs: 2 to 3 s each on 4 vCPUs, summing to 51 s.", "Its runs, timed or not, include those on the perfect crystal, and the semilocal search for the defect's structures."]}}